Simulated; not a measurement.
{"formula": "EuMnOSe", "space_group": "Cmc2_1", "property": "magnetic ordering temperature, exchange couplings and magnons", "method": {"name": "r²SCAN+U (U = 5.4 eV on Eu and 1.7 eV on Mn) linear response, with a classical Monte Carlo", "program": "The DFT code and UppASD 6.0.2", "known_error": "In our tests its ordering temperature was within a fifth of the measured one for two antiferromagnetic insulators of Eu, but up to nearly twice it for two ferromagnetic ones and for MnF₂, and 14 to 41% too low for 9 of 12 insulators of 3d elements."}, "notes": ["These values belong to the calculated collinear order, which may well not be the real one, and another order would have others.", "In our tests on weakly coupled magnets, this response put near neighbours' couplings up to 4 meV too far in favour of the calculated order, which can be more than europium's whole coupling in a salt.", "The spins are turned slightly, with all the electrons free to relax, and the energy is mapped on E = −Σ J e·e over pairs of unit vectors, so a positive J favours parallel spins.", "The response is on a k-mesh of 64 points, with 172 empty bands and a smearing of 0.05 eV.", "The model leaves out anisotropy, which can hold a collinear order against a small gain.", "The Curie–Weiss temperature is much rougher than an ordering temperature, and can have the wrong sign where couplings compete.", "A coupling's neighbours are the number of such pairs that an atom of its first site has, on average.", "With a U the couplings and magnons may still be too strong. Classical spins order too low, which can hide that in the temperature.", "The remaining notes are on the crystal's structure and ground state.", "r²SCAN can make the volume of a compound of divalent Eu 5% too small.", "r²SCAN puts europium's filled 4f states too high, so the real gap may be much wider than r²SCAN's.", "r²SCAN can choose the wrong magnetic order, or give one to a crystal that really has none."], "caution": "Some of these results are doubtful; see the notes after them.", "values": {"neel_temperature_K": null, "mean_field_temperature_K": null, "curie_weiss_temperature_K": -164, "model_keeps_the_order": false, "magnon_bandwidth_meV": null, "mean_spins_with_what_they_induce_μB": {"Eu": 6.98, "Mn": 4.89}, "chief_couplings": [{"pair": "Mn–Mn", "distance_Å": 3.39, "neighbours": 2, "spins": "opposed", "J_meV": -32.0}, {"pair": "Mn–Mn", "distance_Å": 4.03, "neighbours": 2, "spins": "opposed", "J_meV": -14.5}, {"pair": "Eu–Mn", "distance_Å": 3.44, "neighbours": 2, "spins": "half opposed", "J_meV": -5.7}, {"pair": "Eu–Mn", "distance_Å": 3.59, "neighbours": 1, "spins": "parallel", "J_meV": -1.6}, {"pair": "Eu–Mn", "distance_Å": 3.59, "neighbours": 1, "spins": "opposed", "J_meV": -1.2}, {"pair": "Eu–Mn", "distance_Å": 3.96, "neighbours": 1, "spins": "opposed", "J_meV": -3.7}, {"pair": "Eu–Mn", "distance_Å": 5.65, "neighbours": 2, "spins": "parallel", "J_meV": 2.2}, {"pair": "Eu–Eu", "distance_Å": 4.03, "neighbours": 2, "spins": "opposed", "J_meV": 0.35}]}, "structure": {"cell": {"a": 4.029, "b": 13.593, "c": 6.107}, "sites": [["Eu", "4a", 0, 0.159, 0], ["Mn", "4a", 0, 0.4462, 0.1086], ["O", "4a", 0, 0.4332, 0.4333], ["Se", "4a", 0, 0.1618, 0.4971]], "relaxed_in": "r²SCAN", "starting_structure": "a calculated one from the Open Quantum Materials Database"}, "ground_state": {"method": "r²SCAN", "program": "dft", "energy_above_hull_meV_per_atom": 16, "magnetic_order": "antiferromagnetic"}, "notes_on_the_results": {"notes": ["In this calculation it is an insulator.", "All of one atom's couplings add up to: Eu +5.04, Mn +99.2 meV. In such a sum each counts as positive where it favours this order. The model fades them out between 7 and 14 Å, and each sum is of the faded ones, though the chief couplings are given whole. In the model, parallel spins lie 57 meV per spin above this order, with the structure held.", "Cooled in UppASD, the model ends in a spiral or canted state, 0.39 meV per spin below this order. That gain is 1.5% of the cooled state's energy. In that state the Eu–Mn pairs at 3.44 Å that are parallel in this order have a mean cosine of −0.03, and the Eu–Mn pairs at 3.44 Å that are opposed in this order have a mean cosine of −0.26.", "In a classical Monte Carlo (UppASD) the cooled state orders at 81 K, against 358 K in mean field. Since that state isn't the collinear order that was calculated, neither of its temperatures is given as a value. Couplings from small turns may not hold so far from the calculated order, so they suggest only that turning some spins would lower it.", "With the same couplings, quantum spins that all had one S would have mean-field and Curie–Weiss temperatures (S + 1)/S times as large as these classical ones. But the model's moments differ in size, and if the real spins do too, no such factor holds.", "The remaining notes are on the crystal's structure and ground state.", "In its magnetic order, a distortion shifts atoms by up to 0.01 Å, which is averaged out in the structure that is given."]}, "run_times": {"this_property": ["r²SCAN+U single point (16 atoms, 48 k-points, spin-polarised, light settings): 61 s on 4 vCPUs (Intel Xeon).", "r²SCAN+U single point with exchange couplings (16 atoms, 64 k-points, spin-polarised): 12 min on 32 vCPUs (Intel Xeon).", "UppASD, classical Heisenberg Monte Carlo temperature scan with the model's ground state (8 spins and 1,092 couplings per cell, supercells of some thousands of spins): 60 s on 16 vCPUs (AMD EPYC).", "Together these used 6.7 vCPU-hours."]}}